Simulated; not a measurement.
{"formula": "Y6TiBi2", "space_group": "P-62m", "property": "magnetic moments under pressure", "method": {"name": "r²SCAN+rVV10, from cells of slightly less and more volume with the shape and atoms relaxed, at 0 K", "program": "dft", "known_error": "In our tests of r²SCAN on three strongly magnetic metals, the net moment's fall with pressure was within 12% of the measured one in two of them, but three times too small in YFe₂, and in 29 crystals whose d ln m/d ln V was 1 or more, another meta-GGA found no magnetic order in half, and typically differed by a factor of two in the rest."}, "notes": ["The values leave out spin–orbit coupling.", "The remaining notes are on the crystal's structure and ground state.", "r²SCAN+rVV10 can give a metal moments that are too large, or that the real one lacks, and can choose the wrong order."], "values": {"log_moment_slope_with_log_volume": 0.42, "hydrostatic_bulk_modulus_GPa": 55.1}, "structure": {"cell": {"a": 8.411, "c": 4.32}, "sites": [["Y", "3f", 0.4009, 0, 0], ["Y", "3g", 0.751, 0, 0.5], ["Ti", "1a", 0, 0, 0], ["Bi", "2d", "1/3", "2/3", 0.5]], "relaxed_in": "r²SCAN+rVV10", "starting_structure": "a calculated one from the Alexandria database"}, "ground_state": {"method": "r²SCAN+rVV10", "program": "dft", "energy_above_hull_meV_per_atom": 42, "magnetic_order": "ferromagnetic"}, "notes_on_the_results": {"notes": ["With 2% less and more volume (steps of 0.02 in ln V), and the shape and atoms relaxed, in the same magnetic order, the pressure changes by +1.14 and −1.06 GPa, which is a bulk modulus of 55.1 GPa. Each 1% of volume changes a by 0.27% and c by 0.46%.", "The integral of the spin density's size, which is 0.49 μB per atom, changes by −0.74% when squeezed and by +0.94% when stretched, so d ln m/d ln V is 0.42. The net moment changes by −0.093 and +0.088 μB per formula unit."]}, "run_times": {"this_property": ["r²SCAN+rVV10 relaxation in a fixed cell, 5 runs (9 atoms, 432 k-points, spin-polarised): from 47 s (2 steps) to 1.8 min (3 steps) on 16 vCPUs (Intel Xeon), summing to 5.7 min."]}}